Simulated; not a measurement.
{"formula": "NiPt6Cu", "space_group": "P4/mmm", "property": "relaxed structure and formation energy", "method": {"name": "r²SCAN", "program": "our DFT code", "known_error": "On magnetic metals in our tests, it missed measured formation enthalpies by 0.08 eV per atom and volumes by 2% on average. Its competing phases and elements may have used any of our builds. Put on one zero, their energies agreed within 0.13 meV per atom in nine of ten, but about one magnetic run in fifty ended in another state."}, "notes": ["A learned potential took the relaxation's first steps, and DFT finished it. No distortion of lower symmetry was looked for, except any that an order of spins or orbitals brings, so the crystal may be unstable against one.", "The values with spin–orbit coupling rest on a further run, with no atom moved and the spins started along c. All the others leave it out. In our tests on six compounds, our DFT code and VASP differed by 0.01 eV per atom on average in the coupling's effect on the formation energy.", "The hull is built from a list of measured and predicted phases of these elements, in the same method. Most of those were relaxed by a learned potential and then loosely by DFT, which in a few left the potential's cell as it was.", "In our tests the cohesive energies of 22 transition metals missed by 0.4 eV per atom on average, and a compound carries its elements' errors in proportion.", "The states at the Fermi level are averaged over about 0.1 eV.", "A label such as Pt1 counts that element's sites, in the structure's order.", "The formation energy is relative to ferromagnetic fcc Ni, fcc Pt and fcc Cu.", "Our list of phases has no other structure of this formula, so none was compared.", "r²SCAN can give a metal moments that are too large, or that the real one lacks, and can choose the wrong order."], "values": {"formation_energy_eV_per_atom": -0.114, "energy_above_hull_meV_per_atom": 8, "cohesive_energy_eV_per_atom": 5.44, "band_gap_eV": 0.0, "states_at_fermi_level_per_eV_per_atom": 0.86, "unenhanced_sommerfeld_coefficient_mJ_per_K2_per_mol_of_atoms": 2.02, "density_g_per_cm3": 18.67, "volume_Å3_per_atom": 14.37, "magnetic_order": "antiferromagnetic", "kind_of_order_is_decided_in_this_method": true, "net_moment_μB_per_formula_unit": 0.0, "formation_energy_with_spin_orbit_eV_per_atom": -0.102, "band_gap_with_spin_orbit_eV": 0.0, "states_at_fermi_level_with_spin_orbit_per_eV_per_atom": 0.82, "dimensions_of_bonding": 3, "is_polar": false, "nearest_neighbours_Å": {"Ni–Pt": 2.72, "Pt–Pt": 2.72, "Pt–Cu": 2.73}, "neighbours": {"Ni": "12 Pt (8 at 2.72 and 4 at 2.73 Å) [cuboctahedron]", "Pt1": "8 Pt at 2.72 Å and 4 Ni at 2.73 Å [cuboctahedron]", "Pt2": "4 Cu at 2.73 Å and 8 Pt at 2.74 Å [cuboctahedron]", "Pt3": "2 Ni at 2.72 Å, 8 Pt (2 at 2.72, 4 at 2.73 and 2 at 2.74 Å) and 2 Cu at 2.74 Å [cuboctahedron]", "Cu": "12 Pt (4 at 2.73 and 8 at 2.74 Å) [cuboctahedron]"}, "shortest_distances_of_other_pairs_Å": {"Ni–Cu": 3.85, "Ni–Ni": 3.86, "Cu–Cu": 3.86}, "lowest_mixture_of_other_formulas": [{"formula": "Pt3Cu", "space_group": "Cmmm", "share_of_atoms": 0.5, "formation_energy_eV_per_atom": -0.141, "structure_is_from": "Alexandria"}, {"formula": "Ni2Pt7", "space_group": "P-31m", "share_of_atoms": 0.375, "formation_energy_eV_per_atom": -0.093, "structure_is_from": "Alexandria"}, {"formula": "NiPt2", "space_group": "I4/mmm", "share_of_atoms": 0.125, "formation_energy_eV_per_atom": -0.125, "structure_is_from": "Alexandria"}], "energy_above_that_mixture_meV_per_atom": 8}, "structure": {"cell": {"a": 3.865, "c": 7.697}, "sites": [["Ni", "1a", 0, 0, 0], ["Pt", "1c", 0.5, 0.5, 0], ["Pt", "1d", 0.5, 0.5, 0.5], ["Pt", "4i", 0, 0.5, 0.248], ["Cu", "1b", 0, 0, 0.5]], "relaxed_in": "r²SCAN", "before_relaxation": {"source": "a calculated one from the Alexandria database", "space_group": "P4/mmm", "cell": {"a": 3.889, "c": 7.796}, "sites": [["Ni", "1a", 0, 0, 0], ["Pt", "1c", 0.5, 0.5, 0], ["Pt", "1d", 0.5, 0.5, 0.5], ["Pt", "4i", 0, 0.5, 0.2487], ["Cu", "1b", 0, 0, 0.5]]}}, "run_times": {"relaxation_and_ground_state": ["The learned potential PET-OMat, first guess at the structure, which DFT may not use (8 atoms): 10 s on 4 vCPUs (AMD EPYC).", "Our DFT code, r²SCAN single point, 6 runs (8 atoms, spin-polarised): from 24 s (72 k-points) to 94 s (810 k-points) on 4 vCPUs (AMD EPYC), summing to 5.0 min.", "Our DFT code, r²SCAN relaxation (8 atoms, 384 k-points, spin-polarised, 6 steps): 59 s on 16 vCPUs (AMD EPYC).", "Our DFT code, r²SCAN single point, 4 runs (light settings): from 13 s (8 atoms, 384 k-points) to 47 s (16 atoms, 196 k-points, spin-polarised) on 4 vCPUs (AMD EPYC), summing to 2.3 min.", "Our DFT code, r²SCAN single point, 3 runs (16 atoms, spin-polarised): from 20 s (192 k-points, light settings) to 21 s (392 k-points) on 16 vCPUs (AMD EPYC), summing to 61 s.", "Our DFT code, r²SCAN single point with band energies (16 atoms, 392 k-points, bands at 99 k-points, spin-polarised): 35 s on 16 vCPUs (AMD EPYC).", "Our DFT code, r²SCAN single point with density of states (16 atoms, 147 k-points, 1,176-point k-mesh for the density of states, spin-polarised): 31 s on 16 vCPUs (AMD EPYC).", "Our DFT code, r²SCAN+SOC single point with density of states (16 atoms, 147 k-points, 1,176-point k-mesh for the density of states): 93 s on 16 vCPUs (AMD EPYC).", "Together these used 1.7 vCPU-hours."]}}